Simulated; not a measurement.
{"formula": "Sc2Pt4InSi", "space_group": "Amm2", "property": "Bader charges", "method": {"name": "r²SCAN, with Bader's analysis of the density", "program": "our DFT code", "known_error": "In our tests on over 100 crystals, our DFT code's and VASP's mean charges of an element differed by 0.01 e in the median, and by about 0.3 e at most, in perchlorates, where our DFT code's match a calculation with all the electrons."}, "notes": ["Sites are numbered by element in the order of the structure's list, and are given only where an element's atoms differ by 0.05 e or more.", "A Bader charge is not an oxidation state: in a salt it's usually smaller, and in an alloy it also counts how the atoms share the space.", "Our own script averages the atoms' charges, and gives any maximum of the density on a bond between two like atoms of a non-metal or metalloid to those atoms.", "Electrons between the atoms, as in an electride, count as an atom's unless the density has a maximum there.", "The values leave out spin–orbit coupling."], "values": {"mean_charges_e": {"Sc": 1.7, "Pt": -1.19, "In": 0.48, "Si": 0.88}, "charges_of_unlike_sites_e": {"Pt1": -1.22, "Pt2": -1.16}, "mean_basin_volumes_Å3": {"Sc": 10.3, "Pt": 22.2, "In": 16.3, "Si": 11.3}}, "structure": {"cell": {"a": 7.337, "b": 3.449, "c": 10.834}, "sites": [["Sc", "2a", 0, 0, 0], ["Sc", "2b", 0.5, 0, 0.061], ["Pt", "4c", 0.2243, 0, 0.6515], ["Pt", "4c", 0.3114, 0, 0.3972], ["In", "2a", 0, 0, 0.2721], ["Si", "2b", 0.5, 0, 0.7878]], "relaxed_in": "r²SCAN", "starting_structure": "a calculated one from the Open Quantum Materials Database"}, "ground_state": {"method": "r²SCAN", "program": "our DFT code", "energy_above_hull_meV_per_atom": 104, "magnetic_order": "none"}, "run_times": {"this_property": ["Our DFT code, r²SCAN single point with Bader charges (8 atoms, 750 k-points): 79 s on 4 vCPUs (Intel Xeon)."]}}